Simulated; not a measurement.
{"formula": "Rb2Cu2NiCl6", "space_group": "P-1", "property": "orbital make-up of the electronic states", "method": {"name": "r²SCAN+U+rVV10 (U = 2.4 eV on Ni), with Löwdin's projections of the states", "program": "our DFT code", "known_error": "In our tests on eleven compounds of Cr to Ni, VASP's U, which acts on other orbitals than our DFT code's, gave the d states 1 to 9 points more of the valence edge, in one made the lowest empty state another band's, and moved the d states' centre up by up to 0.4 eV and the anion's p down by up to 0.6 in the five where those were compared, while another choice of orbitals often changes a share by 10 to 60% of itself."}, "notes": ["Our DFT code projects the states on free atoms' orbitals, made orthogonal by Löwdin's method, and our own script averages over energy, so counts and shares are approximate.", "A shell's centre is the mean energy of the middle 80% of its filled states, over all its element's atoms, and its marks are the means around their 10% and 90% points. Its count includes its share of the bonds, so a formally empty shell has one too.", "Energies are from the valence-band top, and states are counted down to −12 eV, or −17 for Rb 4p and Cl 3p. A shell may have gaps between its marks, so its centre is a mean and needn't be a level. Weight in a distant band can pull a mark far out, and the centre too.", "The U lowers the filled states of the shell that it acts on and raises the empty ones, so these figures depend on its size.", "The shares of the highest filled and the lowest empty state are means over any states that are degenerate with them. Those within 0.3 eV can differ, since a flatter band nearby can outweigh that state.", "The rest of the states lies in shells that aren't named, such as most elements' outer s, or in no orbital, as between the atoms. Most metals' empty p shells aren't projected on, so their neighbours' counts and shares take in part of that weight.", "These states are calculated without spin–orbit coupling, which would split Rb 4p.", "The remaining notes are on the crystal's structure and ground state.", "r²SCAN binds monovalent Cu in halides too weakly against divalent Cu and the metal, by 0.3 to 0.5 eV for each Cu atom in our tests against measurement. So it makes the real CuCl, CuBr and CuI unstable, and halides with less Cu too stable.", "In our tests on five chlorides and bromides, the gap in r²SCAN with a U was up to 1.5 eV too narrow.", "r²SCAN+U+rVV10 can choose the wrong magnetic order, or give one to a crystal that really has none."], "values": {"filled_shells": {"Rb 4p": {"electrons_per_atom": 6.0, "centre_eV": -10.68, "lower_mark_eV": -10.7, "upper_mark_eV": -10.6}, "Cu 3d": {"electrons_per_atom": 9.8, "centre_eV": -1.0, "lower_mark_eV": -3.2, "upper_mark_eV": -0.2}, "Ni 3d": {"electrons_per_atom": 8.3, "centre_eV": -4.55, "lower_mark_eV": -6.5, "upper_mark_eV": -2.9}, "Cl 3p": {"electrons_per_atom": 5.6, "centre_eV": -3.74, "lower_mark_eV": -5.4, "upper_mark_eV": -1.8}}, "shares_within_0.3_eV_of_the_valence_band_top_percent": {"Cu 3d": 72, "Cl 3p": 25, "Ni 3d": 1, "the rest": 3}, "shares_within_0.3_eV_of_the_conduction_band_bottom_percent": {"Ni 3d": 80, "Cl 3p": 15, "Cu 3d": 1, "the rest": 3}, "shares_of_the_highest_filled_state_percent": {"Cu 3d": 67, "Cl 3p": 29, "Ni 3d": 2, "the rest": 2}, "shares_of_the_lowest_empty_state_percent": {"Ni 3d": 81, "Cl 3p": 14, "Cu 3d": 2, "the rest": 4}}, "structure": {"cell": {"a": 6.341, "b": 6.892, "c": 7.055, "alpha": 61.15, "beta": 78.83, "gamma": 86.3}, "sites": [["Rb", "2i", 0.2393, 0.3576, 0.2901], ["Cu", "2i", 0.484, 0.1117, 0.7943], ["Ni", "1a", 0, 0, 0], ["Cl", "2i", 0.1701, 0.8483, 0.315], ["Cl", "2i", 0.2264, 0.3398, 0.8236], ["Cl", "2i", 0.2721, 0.8466, 0.8145]], "relaxed_in": "r²SCAN+U+rVV10 (U = 2.4 eV on Ni)", "starting_structure": "a calculated one from the Alexandria database"}, "ground_state": {"method": "r²SCAN+U+rVV10", "program": "our DFT code", "energy_above_hull_meV_per_atom": 37, "magnetic_order": "antiferromagnetic"}, "notes_on_the_results": {"notes": ["The highest energy at which Rb 4p holds most of the states is −10.60 eV, and the next band begins 4.00 eV above that.", "The remaining notes are on the crystal's structure and ground state.", "The crystal's relaxation began in space group C2/m with 11 atoms in the primitive cell, and didn't keep that symmetry."]}, "run_times": {"this_property": ["Our DFT code, r²SCAN+U+rVV10 single point with density of states (22 atoms, 48 k-points, 360-point k-mesh for the density of states, spin-polarised): 6.1 min on 16 vCPUs (Intel Xeon)."]}}